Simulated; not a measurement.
{"formula": "CoCl2", "space_group": "R-3m", "property": "an insulator's onset of absorption, refractive index and limiting solar efficiency", "method": {"name": "an absorption spectrum, starting from the crystal as relaxed in r²SCAN+U+rVV10 (U = 2.3 eV on Co)", "program": "dft", "settings": {"gap": "own", "wavelength": 589, "thickness": 500}, "run_in": "r²SCAN+U+rVV10", "by_quantity": ["optical gap: r²SCAN+U+rVV10 with independent particles and r²SCAN+U+rVV10's gap, where absorption reaches 1 per μm", "birefringence: r²SCAN+U+rVV10 with independent particles and r²SCAN+U+rVV10's gap, at 589 nm; in size", "birefringence: r²SCAN+U+rVV10 with independent particles and r²SCAN+U+rVV10's gap, at long wavelengths; in size", "electronic permittivity: r²SCAN+U+rVV10 with independent particles and r²SCAN+U+rVV10's gap; a mean over directions", "refractive index: r²SCAN+U+rVV10 with independent particles and r²SCAN+U+rVV10's gap, at 589 nm; a mean over directions", "refractive index: r²SCAN+U+rVV10 with independent particles and r²SCAN+U+rVV10's gap, at long wavelengths; a mean over directions"], "in_general": "Direct transitions are summed as independent particles, usually on r²SCAN's bands, and all are moved by one shift, to the chosen method's least direct gap. Excitons, local fields, phonons and spin–orbit coupling are left out. Abbe numbers are typically a quarter too high, and absorption near the edge is often only half the measured. The DFT code gives the shifted dielectric function and the gap's transitions, from few k-points, since it interpolates by k·p theory. Our own scripts work out the absorption, indices, Kane energy and a film's limiting efficiency under NREL's ASTM G173 spectrum."}, "notes": ["In a magnet one shift for all transitions is crude, and those within an ion's own shell, which colour many such crystals, are missing. Local fields would lower the index and the absorption most for light polarised perpendicular to its layers."], "values": {"photon_energy_at_which_absorption_reaches_1_per_μm_in_eV": "3.51 (0.35 eV above the gap)", "height_of_the_onset_of_absorption_above_the_band_gap_in_eV": 0.35, "Kane_energy_of_the_transition_across_the_least_direct_gap_in_eV": 0.0, "spread_of_the_onset_of_absorption_between_polarisations_in_eV": 0.01, "absorption_coefficient_at_589_nm_in_per_μm": 0, "limiting_solar_efficiency_of_a_film_500_nm_thick_in_%": 1.2, "refractive_index_at_589_nm": 2.01, "refractive_index_at_589_nm_if_that_lies_below_the_direct_gap": 2.01, "long-wave_refractive_index_by_independent_particles": 1.96, "electronic_permittivity_by_independent_particles": 3.83, "birefringence_at_589_nm": 0.084, "birefringence_at_589_nm_if_that_lies_below_the_direct_gap": 0.084, "long-wave_birefringence_by_independent_particles": 0.074, "Abbe_number": 22.0}, "structure": {"cell": {"a": 3.555, "c": 17.177}, "sites": [["Co", "3a", 0, 0, 0], ["Cl", "6c", 0, 0, 0.2559]], "relaxed_in": "r²SCAN+U+rVV10 (U = 2.3 eV on Co)", "starting_structure": "a measured one from the Crystallography Open Database"}, "notes_on_the_results": {"notes": ["Optical spectrum by independent particles, in the DFT code with r²SCAN+U+rVV10, without excitons, local fields, phonons or spin–orbit coupling. The least direct gap is the same as in r²SCAN+U+rVV10, 3.21 eV. The band gap in r²SCAN+U+rVV10 is 3.16 eV, and without phonons nothing is absorbed between the two.", "The transition across r²SCAN+U+rVV10's least direct gap is forbidden or nearly so: its Kane energy 2|p|²/m is under 0.01 eV. The first one at that point whose mean Kane energy is 1 eV or more lies 1.76 eV higher.", "Averaged over polarisations, absorption reaches 1 per μm (10⁴ cm⁻¹) at 3.51 eV, which is 0.35 eV above the band gap of 3.16 eV, and 10 per μm at 4.23 eV. At 589 nm (2.10 eV) there is none. Direct absorption that is under 1 per μm, but can still matter in a thick piece, begins at the least direct gap of 3.21 eV.", "The polarisations' onsets lie close together: their spread, from where one reaches 1 per μm to where all do, is 0.01 eV.", "Up to 10 eV, the mean ε₂ has peaks of 0.71 at 3.8 eV, 2.2 at 4.9 eV, 2.3 at 6.0 eV and 6.6 at 8.4 eV.", "With the ions held, the mean permittivity is 3.83 in the static limit, for a long-wave index of 1.96 and a birefringence of 0.074. At 589 nm the mean refractive index is 2.01 (2.04 across c and 1.96 along c), with a birefringence of 0.084. The mean index rises by 0.0462 from 656 to 486 nm, for an Abbe number of 22.0.", "Sunlight (AM1.5G) offers 1.2 mA/cm² above the band gap of 3.16 eV, of which a film 500 nm thick on a mirror, with no reflection at its front, absorbs 0.4. With only the radiative loss of a perfect absorber with that gap, the film's efficiency would be 1.2%."]}, "run_times": {"this_calculation": ["r²SCAN+U+rVV10 single point with independent-particle optics, 2 runs (6 atoms, 392 k-points, spin-polarised): 23 s (1 k-point for the optics, 22 empty bands) and 2.9 min (35 empty bands) on 4 vCPUs (Intel Xeon)."]}}